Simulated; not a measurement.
{"formula": "Hf2FeSi2", "space_group": "P4/mbm", "property": "plasma frequency and Fermi velocity", "method": {"name": "r²SCAN", "program": "The DFT code and BoltzTraP2 26.3.1", "known_error": "In our tests on 28 metals, its plasma frequencies missed the measured ones by 13% in the median and were mostly too high, most of all in the magnets Fe and FeSn, at 1.7 and 2.6 times the measured."}, "notes": ["BoltzTraP2 interpolated the bands from 496 irreducible k-points. The sums over the Fermi surface are at 300 K, without spin–orbit coupling. The plasma frequency is Drude's, unscreened. All electrons are taken to have one mean free path λ, which isn't calculated. Correlations that make electrons heavier are left out.", "These are the figures of the magnetic order that is given, and can change much with that order.", "The remaining notes are on the crystal's structure and ground state.", "r²SCAN puts the magnetic metals Cr, Fe and Co too low in energy beside many of their compounds, so one that has been made can seem unstable, most of all where that element is among its competing phases.", "r²SCAN can give a metal moments that are too large, or that the real one lacks, and can choose the wrong order."], "values": {"plasma_frequency_eV": 3.1, "rms_fermi_velocity_1e5_m_per_s": 4.08, "resistivity_times_mean_free_path_1e-16_ohm_m2": 22.8, "lowest_plasma_frequency_eV": 3.05, "highest_plasma_frequency_eV": 3.12, "resistivity_times_mean_free_path_along_best_axis_1e-16_ohm_m2": 22.2, "resistivity_times_mean_free_path_along_worst_axis_1e-16_ohm_m2": 24.3}, "structure": {"cell": {"a": 6.349, "c": 3.93}, "sites": [["Hf", "4g", 0.1741, 0.6741, 0], ["Fe", "2b", 0, 0, 0.5], ["Si", "4h", 0.3686, 0.8686, 0.5]], "relaxed_in": "r²SCAN", "starting_structure": "a calculated one from the Alexandria database"}, "ground_state": {"method": "r²SCAN", "program": "dft", "energy_above_hull_meV_per_atom": 49, "magnetic_order": "antiferromagnetic"}, "notes_on_the_results": {"notes": ["The plasma frequency is 3.12 eV in the ab plane and 3.05 along c, with a root mean square of 3.10. On their own k-mesh, these sums have 0.35 states per eV and atom at the Fermi level.", "The resistivity times λ is 22.2 × 10⁻¹⁶ Ω m² in the ab plane and 24.3 along c, with a harmonic mean of 22.8.", "The remaining notes are on the crystal's structure and ground state.", "Another structure of this formula, one from Alexandria in space group C2/m, lies 41 meV per atom below the crystal."]}, "run_times": {"this_property": ["r²SCAN single point with band energies, 5 runs (10 atoms, 576 k-points, spin-polarised): from 11 s (bands at 188 k-points) to 54 s (bands at 320 k-points) on 16 vCPUs, summing to 2.6 min.", "BoltzTraP2, band interpolation and Boltzmann transport, 3 runs (10 atoms, 12 bands): from 4 s (72 irreducible k-points) to 9 s (496 irreducible k-points) on 4 vCPUs (AMD EPYC), summing to 17 s.", "Together these used 43 vCPU-minutes."]}}